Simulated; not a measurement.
{"formula": "Cu3WSe4", "space_group": "P-43m", "property": "electric field gradients and quadrupole couplings", "method": {"name": "r²SCAN", "program": "dft", "known_error": "In our tests on 74 crystals, none a known magnet or with a U, 83 quadrupole couplings lay typically 10% from the measured ones, but small ones can be far off, and in four salts with nearly degenerate d orbitals Fe's Mössbauer splittings were mostly 1.6 to 3 times too large."}, "notes": ["The gradients are for atoms at rest. Vzz is the tensor's principal value of largest size. A coupling is the size of eQVzz/h, for the isotope's tabulated quadrupole moment Q (Stone, IAEA, INDC(NDS)-0833, 2021).", "Spin–orbit coupling is left out, which can move the gradients at and beside W. In our tests it moved some heavy elements' by next to nothing, and Bi's in Bi₂Se₃ by over half.", "The gradients are those of the magnetic state, whose order, uneven filling of the orbitals or slight distortion can give a site a gradient or an asymmetry that the structure's symmetry forbids. Where it makes a site's atoms differ, the largest is given. An NQR line leaves out the hyperfine field of that order, which would split it.", "The remaining notes are on the crystal's structure and ground state.", "The magnetic orders were compared without spin–orbit coupling, which is strong on W, and can change which is lowest.", "r²SCAN can give a metal moments that are too large, or that the real one lacks, and can choose the wrong order."], "caution": "Some of these results are doubtful; see the notes after them.", "values": {"sites": {"Cu": {"Vzz_1e21_V_per_m2": -2.09, "asymmetry": 0.0, "Vzz_axis": "along ⟨100⟩", "isotope": "63Cu", "quadrupole_coupling_size_MHz": 11.1, "highest_NQR_line_MHz": 5.57}, "W": {"Vzz_1e21_V_per_m2": 0.0}, "Se": {"Vzz_1e21_V_per_m2": -0.55, "asymmetry": 0.0}}}, "structure": {"cell": {"a": 5.631}, "sites": [["Cu", "3c", 0, 0.5, 0.5], ["W", "1b", 0.5, 0.5, 0.5], ["Se", "4e", 0.2514, 0.2514, 0.2514]], "relaxed_in": "r²SCAN", "starting_structure": "a calculated one from the Alexandria database"}, "ground_state": {"method": "r²SCAN", "program": "dft", "energy_above_hull_meV_per_atom": 76, "magnetic_order": "ferromagnetic", "kind_of_order_is_decided_in_this_method": false}, "notes_on_the_results": {"notes": ["Among the atoms of Cu, Vzz lies along 3 different directions.", "By Löwdin's projections, Cu's d orbitals hold 9.74 electrons, and dxy + dx²−y² − (dxz + dyz)/2 − dz² is +0.02, with z along the axis of Vzz. These counts move charge from anions to cations, so they compare only between sites with like neighbours, and to about 0.03 electron. A positive imbalance makes Vzz more positive, but uneven p orbitals, which aren't counted, often outweigh it.", "At Se, a coarser mesh of k-points may change the gradient by up to a quarter, or by 0.04 × 10²¹ V/m² where it is small.", "The remaining notes are on the crystal's structure and ground state.", "The magnetic order is undecided, since the lowest states are too close to rank with confidence."]}, "run_times": {"this_property": ["r²SCAN single point with electric field gradients, 2 runs (8 atoms, spin-polarised): 59 s (1,024 k-points) and 2.5 min (2,916 k-points) on 16 vCPUs (AMD EPYC).", "r²SCAN single point (8 atoms, 500 k-points, spin-polarised): 2.0 min on 4 vCPUs (AMD EPYC).", "Together these used 64 vCPU-minutes."]}}